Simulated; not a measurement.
{"formula": "Li2PdP4O12", "space_group": "P-1", "property": "spin–orbit splittings at the band edges", "method": {"name": "r²SCAN with spin–orbit coupling", "program": "dft", "known_error": "In our tests on 11 semiconductors with no atom heavier than tellurium, r²SCAN's split-off energies were typically 5% under the measured ones (in Carrier and Wei, arXiv:cond-mat/0403409), while its gaps are usually too narrow, and its spin splittings have had only one test against measurement (Sakano et al., arXiv:1205.3005)."}, "notes": ["The bands, and so the gap, were made self-consistent with spin–orbit coupling, with no atom moved.", "The crystal has an inversion, which with time reversal keeps every level twofold, so no band's spins are split.", "Coordinates of k are in the reciprocal axes of the conventional cell.", "The remaining notes are on the crystal's structure and ground state.", "In our tests on compounds of Rh, Ir, Pd, Pt or Au with oxygen or a halogen, the gap in r²SCAN was typically 30 to 50% narrower than HSE06's, which may itself be too wide."], "values": {"r²SCAN_gap_without_the_coupling_eV": 2.31, "r²SCAN_gap_with_the_coupling_eV": 2.25, "valence_top_at": "zone-boundary point k = (0, 0, 0.5)", "conduction_bottom_at": "zone-boundary point k = (0.5, 0, −0.5)", "valence_split_off_energy_eV": 0.35, "valence_spin_splitting_meV": 0, "valence_spin_splitting_coefficient_α_eV_Å": 0, "conduction_spin_splitting_meV": 0, "conduction_spin_splitting_coefficient_α_eV_Å": 0}, "structure": {"cell": {"a": 5.218, "b": 6.974, "c": 7.1, "alpha": 108.27, "beta": 94.09, "gamma": 106.17}, "sites": [["Li", "2i", 0.354, 0.2823, 0.4336], ["Pd", "1a", 0, 0, 0], ["P", "2i", 0.132, 0.5722, 0.7723], ["P", "2i", 0.3246, 0.7873, 0.2082], ["O", "2i", 0.0468, 0.6649, 0.2606], ["O", "2i", 0.0532, 0.2912, 0.2029], ["O", "2i", 0.2891, 0.9936, 0.1992], ["O", "2i", 0.2982, 0.5612, 0.6122], ["O", "2i", 0.3242, 0.6403, 0.9836], ["O", "2i", 0.4361, 0.1932, 0.6575]], "relaxed_in": "r²SCAN", "starting_structure": "a guess, made by putting other elements into another crystal's structure, and relaxing or resizing it with learned potentials"}, "ground_state": {"method": "r²SCAN", "program": "dft", "energy_above_hull_meV_per_atom": 0, "magnetic_order": "none"}, "notes_on_the_results": {"notes": ["Without the coupling, the valence edge at the zone-boundary point k = (0, 0, 0.5) has three levels within 236 meV. With it, the second pair of levels there lies 154 meV lower than the first, and the third 466 meV lower. That fits one threefold level which the crystal field has split, with a split-off energy of 353 meV, though the levels' orbitals weren't examined.", "Without the coupling, the conduction edge isn't a threefold level that lies clear of the other bands, so it gets no split-off energy."]}, "run_times": {"this_property": ["r²SCAN+SOC single point with band energies (19 atoms, 45 k-points, with a search for the band edges over many further k-points): 10 s on 16 vCPUs (AMD EPYC)."]}}